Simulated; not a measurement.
{"formula": "Ca4In2Al", "space_group": "R-3m", "property": "relaxed structure and formation energy", "method": {"name": "r²SCAN", "program": "dft", "known_error": "On alloys and other crystals with few anions or none in our tests, it missed measured formation enthalpies by 0.05 eV per atom and volumes by 1.5% on average. Its competing phases and elements may have used any of our builds. Put on one zero, their energies agreed within 0.13 meV per atom in nine of ten, but about one magnetic run in fifty ended in another state."}, "notes": ["A learned potential took the relaxation's first steps, and DFT finished it. No distortion of lower symmetry was looked for, except any that an order of spins or orbitals brings, so the crystal may be unstable against one.", "The hull is built from a list of measured and predicted phases of these elements, in the same method. Most of those were relaxed by a learned potential and then loosely by DFT, which in a few left the potential's cell as it was.", "The states at the Fermi level are averaged over about 0.1 eV.", "A label such as Ca1 counts that element's sites, in the structure's order.", "The formation energy is relative to fcc Ca, tetragonal In and fcc Al.", "Our list of phases has no other structure of this formula, so none was compared."], "values": {"formation_energy_eV_per_atom": -0.372, "energy_above_hull_meV_per_atom": 89, "cohesive_energy_eV_per_atom": 2.76, "band_gap_eV": 0.0, "states_at_fermi_level_per_eV_per_atom": 0.35, "unenhanced_sommerfeld_coefficient_mJ_per_K2_per_mol_of_atoms": 0.82, "density_g_per_cm3": 3.19, "volume_Å3_per_atom": 30.96, "magnetic_order": "none", "dimensions_of_bonding": 3, "is_polar": false, "nearest_neighbours_Å": {"Ca–In": 3.24, "Ca–Al": 3.27}, "neighbours": {"Ca1": "4 In (3 at 3.29 and 1 at 3.36 Å), 1 Al at 3.29 Å and 6 Ca at 3.78 Å", "Ca2": "4 In (1 at 3.24 and 3 at 3.25 Å), 3 Al at 3.27 Å and 6 Ca (3 at 3.78 and 3 at 3.79 Å)", "In": "8 Ca at 3.24 to 3.36 Å", "Al": "8 Ca (6 at 3.27 and 2 at 3.29 Å)"}, "shortest_distances_of_other_pairs_Å": {"In–Al": 3.75}, "lowest_mixture_of_other_formulas": [{"formula": "Ca2In", "space_group": "Pnma", "share_of_atoms": 0.643, "formation_energy_eV_per_atom": -0.468, "structure_is_from": "the Materials Project"}, {"formula": "CaAl2", "space_group": "Fd-3m", "share_of_atoms": 0.214, "formation_energy_eV_per_atom": -0.363, "structure_is_from": "the Materials Project"}, {"formula": "CaIn", "space_group": "I4/mmm", "share_of_atoms": 0.143, "formation_energy_eV_per_atom": -0.586, "structure_is_from": "the Materials Project"}], "energy_above_that_mixture_meV_per_atom": 89}, "structure": {"cell": {"a": 5.337, "c": 26.36}, "sites": [["Ca", "6c", 0, 0, 0.125], ["Ca", "6c", 0, 0, 0.3753], ["In", "6c", 0, 0, 0.2525], ["Al", "3a", 0, 0, 0]], "relaxed_in": "r²SCAN", "before_relaxation": {"source": "a calculated one from the Alexandria database", "space_group": "R-3m", "cell": {"a": 5.345, "c": 26.407}, "sites": [["Ca", "6c", 0, 0, 0.1253], ["Ca", "6c", 0, 0, 0.3757], ["In", "6c", 0, 0, 0.2528], ["Al", "3a", 0, 0, 0]]}}, "notes_on_the_results": {"notes": ["No lower state came from starting with parallel or opposed spins."]}, "run_times": {"relaxation_and_ground_state": ["The learned potential PET-MAD, first guess at the structure, which DFT may not use (7 atoms): 20 s on 4 vCPUs (AMD EPYC).", "r²SCAN single point, 7 runs (7 atoms): from 11 s (200 k-points, light settings) to 29 s (196 k-points, spin-polarised, light settings) on 4 vCPUs (Intel Xeon), summing to 2.1 min.", "r²SCAN single point, 4 runs (14 atoms, spin-polarised, light settings): from 6 s (98 k-points) to 19 s (100 k-points) on 16 vCPUs (Intel Xeon), summing to 50 s.", "r²SCAN relaxation (7 atoms, 196 k-points, 5 steps): 14 s on 4 vCPUs (Intel Xeon).", "r²SCAN single point with band energies (7 atoms, 242 k-points, bands at 98 k-points): 20 s on 4 vCPUs (Intel Xeon).", "Together these used 26 vCPU-minutes."]}}